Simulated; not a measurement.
{"formula": "Ca4SbPO", "space_group": "I4mm", "property": "effective masses", "method": {"name": "r²SCAN without spin–orbit coupling or phonons, as the bare bands' conductivity masses, averaged over each edge's carriers at 300 K", "program": "The DFT code and BoltzTraP2 26.3.1", "known_error": "In our tests against HSE06 with spin–orbit coupling, r²SCAN's mean masses were 8% off for the electrons of 12 semiconductors and 13% off for the holes of nine, which were mostly too light."}, "notes": ["A carrier's mass is the harmonic mean over directions.", "The distance to the next band is the least at one k-point, among the states within 0.1 eV of the edge.", "Spin–orbit coupling on its heavy atoms can change the masses markedly.", "Spin–orbit coupling splits a degenerate valence top, and can make the holes' density-of-states mass lighter.", "Coordinates of k are in the reciprocal axes of the conventional cell.", "The remaining notes are on the crystal's structure and ground state.", "The gap in r²SCAN is typically 20 to 30% too narrow, by our tests.", "With spin–orbit coupling a gap in r²SCAN is usually too narrow, so it needn't be nearer the real one than the gap without."], "values": {"electron_mass_mₑ": 0.31, "electron_masses_by_direction_mₑ": {"in the ab plane": 0.23, "along c": 1.1}, "electron_density_of_states_mass_mₑ": 0.37, "effective_density_of_conduction_states_at_300_K_per_cm3": 5.7e+18, "conduction_bottom_at": "zone-boundary point k = (0, 0, 1)", "distance_to_the_next_conduction_band_eV": 0.47, "hole_mass_mₑ": 0.48, "hole_masses_by_direction_mₑ": {"in the ab plane": 0.34, "along c": 2.0}, "hole_density_of_states_mass_mₑ": 1.1, "effective_density_of_valence_states_at_300_K_per_cm3": 3.1e+19, "valence_top_at": "Γ", "distance_to_the_next_valence_band_eV": 0.0}, "structure": {"cell": {"a": 4.565, "c": 16.026}, "sites": [["Ca", "2a", 0, 0, 0], ["Ca", "2a", 0, 0, 0.3506], ["Ca", "4b", 0, 0.5, 0.1572], ["Sb", "2a", 0, 0, 0.8033], ["P", "2a", 0, 0, 0.5309], ["O", "2a", 0, 0, 0.1444]], "relaxed_in": "r²SCAN", "starting_structure": "a calculated one from the Open Quantum Materials Database"}, "ground_state": {"method": "r²SCAN", "program": "dft", "energy_above_hull_meV_per_atom": 5, "magnetic_order": "none"}, "notes_on_the_results": {"notes": ["Two bands meet at the valence top."]}, "run_times": {"this_property": ["r²SCAN single point with band energies, 2 runs (7 atoms, 75 k-points): 10 s (bands at 48 k-points) and 19 s (bands at 114 k-points) on 4 vCPUs (AMD EPYC).", "r²SCAN single point with band energies, 4 runs (7 atoms, 75 k-points): from 6 s to 31 s (both of those: bands at 320 k-points) on 16 vCPUs, summing to 56 s.", "BoltzTraP2, band interpolation and Boltzmann transport (7 atoms, 4 bands, 606 irreducible k-points): 18 s on 4 vCPUs (Intel Xeon).", "Together these used 18 vCPU-minutes."]}}